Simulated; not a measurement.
{"formula": "CsCe2AgS5", "space_group": "I4/mcm", "property": "relaxed structure and formation energy", "method": {"name": "r²SCAN+rVV10", "program": "dft", "known_error": "On compounds with a large volume per atom in our tests, it missed measured formation enthalpies by 0.06 eV per atom and volumes by 1.7% on average. Its competing phases and elements may have used any of our builds. Put on one zero, their energies agreed within 0.13 meV per atom in nine of ten, but about one magnetic run in fifty ended in another state."}, "notes": ["A learned potential took the relaxation's first steps, and DFT finished it. No distortion of lower symmetry was looked for, except any that an order of spins or orbitals brings, so the crystal may be unstable against one.", "The hull is built from a list of measured and predicted phases of these elements, in the same method. Most of those were relaxed by a learned potential and then loosely by DFT, which in a few left the potential's cell as it was.", "In our tests the cohesive energies of 22 transition metals missed by 0.4 eV per atom on average, and a compound carries its elements' errors in proportion.", "A label such as S1 counts that element's sites, in the structure's order.", "The formation energy is relative to bcc Cs, fcc Ag, fcc Ce and orthorhombic S₈.", "Our list of phases has no other structure of this formula, so none was compared.", "r²SCAN leaves the 4f electron of trivalent Ce at the Fermi level, which can make an insulator a metal. A partly filled 4f shell has several states in r²SCAN, and a calculation can end in one that is up to 0.1 eV per atom above the lowest.", "r²SCAN+rVV10 puts Cu's and Ag's filled d levels too high, so such a compound's gap is typically 0.6 to 1.1 eV too narrow, and can close."], "caution": "Some of these results are doubtful; see the notes after them.", "structure": {"cell": {"a": 7.765, "c": 14.637}, "sites": [["Cs", "4a", 0, 0, 0.25], ["Ag", "4b", 0, 0.5, 0.25], ["Ce", "8h", 0.1657, 0.6657, 0], ["S", "4c", 0, 0, 0], ["S", "16l", 0.1438, 0.6438, 0.3839]], "relaxed_in": "r²SCAN+rVV10", "before_relaxation": {"source": "a calculated one from the Alexandria database", "space_group": "I4/mcm", "cell": {"a": 7.815, "c": 14.854}, "sites": [["Cs", "4a", 0, 0, 0.25], ["Ag", "4b", 0, 0.5, 0.25], ["Ce", "8h", 0.1662, 0.6662, 0], ["S", "4c", 0, 0, 0], ["S", "16l", 0.1422, 0.6422, 0.3856]]}}, "values": {"formation_energy_eV_per_atom": -1.658, "energy_above_hull_meV_per_atom": 66, "cohesive_energy_eV_per_atom": 4.77, "band_gap_eV": 0.41, "gap_is_direct": false, "least_direct_gap_eV": 0.47, "density_g_per_cm3": 5.13, "volume_Å3_per_atom": 24.52, "magnetic_order": "none", "dimensions_of_bonding": 3, "is_polar": false, "nearest_neighbours_Å": {"Ag–S": 2.52, "Ce–S": 2.69, "Cs–S": 3.57}, "neighbours": {"Cs": "10 S (8 at 3.57 and 2 at 3.66 Å)", "Ag": "4 S at 2.52 Å [AgS₄, with angles of 78 and 127°]", "Ce": "8 S (2 at 2.69, 2 at 2.90 and 4 at 2.95 Å) and 1 Ce at 3.64 Å", "S1": "4 Ce at 2.90 Å and 2 Cs at 3.66 Å", "S2": "1 Ag at 2.52 Å, 3 Ce (1 at 2.69 and 2 at 2.95 Å) and 2 Cs at 3.57 Å"}, "shortest_distances_of_other_pairs_Å": {"Cs–Ag": 3.88}, "lowest_mixture_of_other_formulas": [{"formula": "CsCeAgS3", "space_group": "Cmcm", "share_of_atoms": 0.667, "formation_energy_eV_per_atom": -1.551, "structure_is_by_analogy": true}, {"formula": "CeS2", "space_group": "P2_1/c", "share_of_atoms": 0.333, "formation_energy_eV_per_atom": -2.07, "structure_is_from": "the Materials Project"}], "energy_above_that_mixture_meV_per_atom": 66}, "notes_on_the_results": {"notes": ["With a gap as narrow as this crystal's, r²SCAN+rVV10 can put the wrong valley lowest, as it does in Ge.", "Through its 4 S, Ag shares edges with 4 Ce, and corners with 4 Ce. Through its 8 S, Ce shares faces with 5 Ce, edges with 2 Ag, and corners with 2 Ag and 2 Ce. That count leaves out Cs.", "No moments survive from a start with parallel spins.", "The band gap is indirect, from the zone-boundary point k = (0.5, 0.5, 0) to the zone-boundary point k = (0, 0, 1). The least direct gap lies at Γ. Here k is in the reciprocal axes of the conventional cell.", "Its Ce comes out tetravalent, with no moment, which is doubtful in a compound without N, O, F or Cl: in our tests Ce was trivalent in all 30 such compounds that had a gap and a measured structure, though most of their formulas ask for that. So the real crystal, if it exists, may have moments on Ce, and then a narrower gap or none, whatever the method's usual error."]}, "run_times": {"relaxation_and_ground_state": ["The learned potential PET-MAD, first guess at the structure, which DFT may not use (18 atoms): 18 s on 4 vCPUs (AMD EPYC).", "r²SCAN+rVV10 single point (18 atoms, 3×3×3 k-mesh, spin-polarised): 39 s on 4 vCPUs (Intel Xeon).", "r²SCAN+rVV10 single point, 2 runs (18 atoms): 11 s (128 k-points) and 18 s (5×5×5 k-mesh) on 16 vCPUs (Intel Xeon).", "r²SCAN+rVV10 relaxation (18 atoms, 75 k-points, 5 steps): 16 s on 16 vCPUs (Intel Xeon).", "r²SCAN+rVV10 single point with band energies, 3 runs (18 atoms, 75 k-points): from 11 s (bands at 10 k-points) to 23 s (bands at 50 k-points) on 16 vCPUs (Intel Xeon), summing to 49 s.", "Together these used 29 vCPU-minutes."]}}